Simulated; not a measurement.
{"formula": "Rb2Au2ZrTe4", "space_group": "C222", "property": "relaxed structure and formation energy", "method": {"name": "r²SCAN+rVV10", "program": "dft"}, "notes": ["A learned potential took the relaxation's first steps, and DFT finished it. No distortion of lower symmetry was looked for, except any that an order of spins or orbitals brings, so the crystal may be unstable against one.", "The values with spin–orbit coupling rest on a further run, with no atom moved. All the others leave it out.", "The hull is built from a list of measured and predicted phases of these elements, in the same method. Most of those were relaxed by a learned potential and then loosely by DFT, which in a few left the potential's cell as it was.", "In our tests the cohesive energies of 22 transition metals missed by 0.4 eV per atom on average, and a compound carries its elements' errors in proportion.", "A label such as Au1 counts that element's sites, in the structure's order.", "The formation energy is relative to bcc Rb, fcc Au, ω-Zr (lower in r²SCAN+rVV10 than its usual form) and trigonal Te.", "Our list of phases has no other structure of this formula, so none was compared.", "The gap in r²SCAN+rVV10 is typically 20 to 30% too narrow, by our tests."], "values": {"formation_energy_eV_per_atom": -0.86, "energy_above_hull_meV_per_atom": 3, "cohesive_energy_eV_per_atom": 3.67, "band_gap_eV": 1.4, "gap_is_direct": false, "least_direct_gap_eV": 1.55, "density_g_per_cm3": 6.49, "volume_Å3_per_atom": 33.18, "magnetic_order": "none", "formation_energy_with_spin_orbit_eV_per_atom": -0.853, "band_gap_with_spin_orbit_eV": 1.4, "least_direct_gap_with_spin_orbit_eV": 1.51, "dimensions_of_bonding": 3, "is_polar": false, "nearest_neighbours_Å": {"Au–Te": 2.77, "Zr–Te": 2.77, "Rb–Te": 3.78}, "neighbours": {"Rb": "8 Te (2 at 3.78, 2 at 3.79 and 4 at 3.80 Å) [RbTe₈ cube]", "Au1": "4 Te at 2.77 Å and 2 Zr at 3.18 Å [AuTe₄ tetrahedron]", "Au2": "4 Te at 2.78 Å and 2 Zr at 3.18 Å [AuTe₄ tetrahedron]", "Zr": "4 Te at 2.77 Å and 4 Au at 3.18 Å [ZrTe₄ tetrahedron]", "Te": "1 Zr at 2.77 Å, 2 Au at 2.77 and 2.78 Å and 4 Rb (1 at 3.78, 1 at 3.79 and 2 at 3.80 Å)"}, "lowest_mixture_of_other_formulas": [{"formula": "RbAuZrTe3", "space_group": "P2_1/m", "share_of_atoms": 0.667, "formation_energy_eV_per_atom": -0.923, "structure_is_from": "Alexandria"}, {"formula": "RbAuTe", "space_group": "Pmma", "share_of_atoms": 0.333, "formation_energy_eV_per_atom": -0.741, "structure_is_from": "the Materials Project"}], "energy_above_that_mixture_meV_per_atom": 3}, "structure": {"cell": {"a": 6.363, "b": 14.767, "c": 6.357}, "sites": [["Rb", "4k", 0.25, 0.25, 0.2529], ["Au", "2a", 0, 0, 0], ["Au", "2c", 0.5, 0, 0.5], ["Zr", "2b", 0, 0.5, 0], ["Te", "8l", 0.2496, 0.39, 0.7509]], "relaxed_in": "r²SCAN+rVV10", "before_relaxation": {"source": "a calculated one from the Open Quantum Materials Database", "space_group": "C222", "cell": {"a": 6.469, "b": 14.866, "c": 6.465}, "sites": [["Rb", "4k", 0.25, 0.25, 0.256], ["Au", "2a", 0, 0, 0], ["Au", "2c", 0.5, 0, 0.5], ["Zr", "2b", 0, 0.5, 0], ["Te", "8l", 0.2464, 0.39, 0.7543]]}}, "notes_on_the_results": {"notes": ["Through its 4 Te, each Au shares edges with 2 Zr, and corners with 4 Au (Au–Te–Au 108°). Through its 4 Te, Zr shares edges with 4 Au. That count leaves out Rb.", "No moments survive from a start with parallel spins.", "The band gap is indirect, from the zone-boundary point k = (0, 0, 0.5) to Γ. The least direct gap lies at Γ. Here k is in the reciprocal axes of the conventional cell."], "on_the_method": {"known_error": "On compounds with a large volume per atom in our tests, it missed measured formation enthalpies by 0.06 eV per atom and volumes by 1.7% on average. Its competing phases and elements may have used any of our builds. Put on one zero, their energies agreed within 0.13 meV per atom in nine of ten, but about one magnetic run in fifty ended in another state."}}, "run_times": {"relaxation_and_ground_state": ["The learned potential PET-MAD, first guess at the structure, which DFT may not use (9 atoms): 10 s on 4 vCPUs (Intel Xeon).", "r²SCAN+rVV10 single point, 3 runs (9 atoms): from 9 s (3×3×3 k-mesh) to 32 s (36 k-points, spin-polarised) on 4 vCPUs, summing to 64 s.", "r²SCAN+rVV10 relaxation (9 atoms, 36 k-points, 5 steps): 19 s on 4 vCPUs (AMD EPYC).", "r²SCAN+rVV10 single point with band energies (9 atoms, 36 k-points, bands at 64 k-points): 10 s on 16 vCPUs (AMD EPYC).", "r²SCAN+rVV10 single point with band energies, 2 runs (9 atoms, 36 k-points): 16 s (bands at 16 k-points) and 26 s (bands at 7 k-points) on 4 vCPUs.", "r²SCAN+rVV10+SOC single point with band energies (9 atoms, 3×3×3 k-mesh, bands at 10 k-points): 12 s on 16 vCPUs (AMD EPYC).", "Together these used 15 vCPU-minutes."]}}